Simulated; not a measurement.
{"formula": "RbH2PO2", "space_group": "Pnma", "property": "Seebeck coefficient against doping and temperature", "of": {"carriers": "holes"}, "method": {"name": "Boltzmann equation at a constant relaxation time, on HSE06's bands with spin–orbit coupling, as our own script fitted them to its levels and r²SCAN's", "program": "The DFT code and BoltzTraP2 26.3.1", "known_error": "In our only tests with gaps over 1 eV in r²SCAN, on three oxides and TiCoSb, whose gaps reach 2.2 eV, it fell short of all 14 measured coefficients, typically by a third."}, "notes": ["BoltzTraP2 interpolated the bands from 96 k-points that symmetry leaves distinct, and misses further points near the edges by about 1 meV.", "Each mass is that of one parabolic band with as many holes and the same conductivity or Seebeck coefficient.", "The values without an axis are for grains of all orientations side by side.", "While one sign of carrier conducts, the coefficient depends on how the relaxation time changes with energy, and not on its length. The second set of values has scattering in proportion to the density of states, which in doped crystals missed measurements by more, nearly always falling short, and sometimes had the wrong sign.", "Doping only moves the Fermi level in the static crystal's bands, which is crude at 10²¹ per cm³. Phonon drag and polarons are left out, and whether the crystal can be so doped or so heated isn't calculated.", "The remaining notes are on the crystal's structure and ground state.", "The gap in r²SCAN is typically 20 to 30% too narrow, by our tests."], "caution": "Some of these results are doubtful; see the notes after them.", "structure": {"cell": {"a": 7.887, "b": 6.444, "c": 7.528}, "sites": [["Rb", "4c", 0.1293, 0.25, 0.1394], ["H", "4c", -0.0177, 0.25, 0.5547], ["H", "4c", 0.2613, 0.25, 0.5509], ["P", "4c", 0.1232, 0.25, 0.6725], ["O", "8d", 0.1251, 0.0492, 0.7746]], "relaxed_in": "r²SCAN", "starting_structure": "a measured one from the Crystallography Open Database"}, "values": {"net_doping_per_cm3": [1e+18, 1e+19, 1e+20, 1e+21], "seebeck_coefficient_microvolt_per_K": {"300 K": [776, 578, 379, 178], "600 K": [805, 606, 407, 204], "900 K": [821, 622, 423, 221]}, "seebeck_coefficient_with_scattering_by_density_of_states_microvolt_per_K": {"300 K": [777, 579, 380, 182], "600 K": [806, 608, 409, 206], "900 K": [823, 625, 426, 224]}, "seebeck_coefficient_by_axis_microvolt_per_K": {"a": {"300 K": [781, 582, 384, 183], "600 K": [806, 608, 409, 205], "900 K": [819, 620, 422, 219]}, "b": {"300 K": [763, 564, 366, 164], "600 K": [799, 600, 402, 200], "900 K": [824, 626, 427, 227]}, "c": {"300 K": [764, 566, 367, 165], "600 K": [800, 601, 403, 201], "900 K": [830, 631, 433, 234]}}, "conductivity_over_relaxation_time_1e18_per_ohm_m_s": {"300 K": [0.0046, 0.046, 0.46, 4.5], "600 K": [0.0038, 0.038, 0.38, 3.6], "900 K": [0.003, 0.03, 0.3, 2.8]}, "conductivity_over_relaxation_time_by_axis_1e18_per_ohm_m_s": {"a": {"300 K": [0.01, 0.1, 1.0, 10], "600 K": [0.0087, 0.087, 0.87, 8.3], "900 K": [0.007, 0.07, 0.69, 6.6]}, "b": {"300 K": [0.0021, 0.021, 0.21, 1.9], "600 K": [0.0016, 0.016, 0.15, 1.4], "900 K": [0.0012, 0.012, 0.12, 1.2]}, "c": {"300 K": [0.0014, 0.014, 0.14, 1.3], "600 K": [0.0011, 0.011, 0.11, 0.99], "900 K": [0.00085, 0.0085, 0.085, 0.8]}}, "fermi_level_below_the_valence_band_top_eV": {"300 K": [-0.18, -0.12, -0.06, 0.01], "600 K": [-0.4, -0.28, -0.16, -0.03], "900 K": [-0.64, -0.46, -0.28, -0.09]}, "conductivity_mass_in_electron_masses": {"300 K": [6.1, 6.1, 6.1, 6.3], "600 K": [7.5, 7.5, 7.5, 7.8], "900 K": [9.4, 9.4, 9.4, 9.9]}, "seebeck_mass_in_electron_masses": {"300 K": [8.9, 8.9, 8.8, 7.9], "600 K": [5.6, 5.6, 5.5, 5.0], "900 K": [4.2, 4.2, 4.2, 3.8]}, "highest_power_factor_over_relaxation_time_1e10_W_per_m_K2_s": {"300 K": 14, "600 K": 15, "900 K": 14}, "doping_at_that_power_factor_per_cm3": {"300 K": 1e+21, "600 K": 1e+21, "900 K": 1e+21}, "seebeck_coefficient_at_that_power_factor_microvolt_per_K": {"300 K": 182, "600 K": 204, "900 K": 221}, "gap_of_these_bands_eV": 6.78}, "ground_state": {"method": "r²SCAN", "program": "dft", "energy_above_hull_meV_per_atom": 37, "magnetic_order": "none"}, "notes_on_the_results": {"notes": ["The holes are so heavy that they may hop rather than move in bands, which the calculation assumes.", "The bands are r²SCAN's, corrected by a fit to HSE06's own levels at 38 k-points. Near the edges the fit misses a point that is left out of it by about 2 meV, on average.", "The bands have a gap of 6.78 eV, against a gap of 5.79 eV in r²SCAN with spin–orbit coupling.", "Within 0.3 eV of their top, the valence bands have maxima at the zone-boundary point k = (0, 0.5, 0.5) (one valley, shared by 2 bands), at the zone-boundary point k = (0.5, 0.5, 0.5) (one valley, 0.23 eV lower) and at the zone-boundary point k = (0.5, 0, 0.5) (one valley, 0.25 eV lower). Here k is in the reciprocal axes of the conventional cell. Valleys with a barrier of under 15 meV between them count as one.", "The highest power factor is sought among the dopings of 10¹⁷ to 10²¹ per cm³ that give the coefficient the carriers' own sign, and leave the Fermi level within 0.5 eV of the gap. At 600 and 900 K it is still rising at one of those limits."]}, "run_times": {"this_property": ["r²SCAN+SOC single point with band energies, 5 runs (24 atoms, 36 k-points): from 16 s (bands at 4 k-points) to 2.0 min (bands at 99 k-points) on 16 vCPUs (Intel Xeon), summing to 3.6 min.", "Gaussian-process model of a hybrid's correction to the bands, 3 runs: 1 to 2 s each on 4 vCPUs (AMD EPYC), summing to 4 s.", "HSE06+SOC single point with band energies, 3 runs (24 atoms, 3×3×3 k-mesh, light settings): from 2.1 min to 2.6 min (both of those: bands at 9 k-points) on 32 vCPUs (Intel Xeon), summing to 7.0 min.", "BoltzTraP2, band interpolation and Boltzmann transport (24 atoms, 20 bands, 96 irreducible k-points): 4 s on 4 vCPUs (AMD EPYC).", "BoltzTraP2, band interpolation and search for valleys (24 atoms, 20 bands, 96 irreducible k-points): 3 s on 4 vCPUs (AMD EPYC).", "Together these used 4.7 vCPU-hours."]}}